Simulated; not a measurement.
{"formula": "Cs3GdV2O8", "space_group": "P-3m1", "property": "relaxed structure and formation energy", "method": {"name": "r²SCAN", "program": "dft", "known_error": "On oxides and halides in our tests, it missed measured formation enthalpies by 0.07 eV per atom and volumes by 1% on average. Its competing phases and elements may have used any of our builds. Put on one zero, their energies agreed within 0.13 meV per atom in nine of ten, but about one magnetic run in fifty ended in another state."}, "notes": ["A learned potential took the relaxation's first steps, and DFT finished it. No distortion of lower symmetry was looked for, except any that an order of spins or orbitals brings, so the crystal may be unstable against one.", "The hull is built from a list of measured and predicted phases of these elements, in the same method. Most of those were relaxed by a learned potential and then loosely by DFT, which in a few left the potential's cell as it was.", "In our tests the cohesive energies of 22 transition metals missed by 0.4 eV per atom on average, and a compound carries its elements' errors in proportion.", "A label such as Cs1 counts that element's sites, in the structure's order.", "The formation energy is relative to bcc Cs, ferromagnetic hcp Gd, bcc V and O₂ molecules.", "Our list of phases has no other structure of this formula, so none was compared.", "In a wide-gap oxide of Ti, V, Nb, Ta, Mo or W, the gap in r²SCAN is typically 0 to 15% below the measured edge of absorption, by our tests.", "r²SCAN can choose the wrong magnetic order, or give one to a crystal that really has none."], "caution": "Some of these results are doubtful; see the notes after them.", "values": {"formation_energy_eV_per_atom": -2.772, "energy_above_hull_meV_per_atom": 0, "cohesive_energy_eV_per_atom": 5.5, "band_gap_eV": 3.69, "gap_is_direct": false, "least_direct_gap_eV": 3.86, "density_g_per_cm3": 4.8, "volume_Å3_per_atom": 19.41, "magnetic_order": "ferromagnetic", "kind_of_order_is_decided_in_this_method": false, "net_moment_μB_per_formula_unit": 7.0, "dimensions_of_bonding": 3, "is_polar": false, "nearest_neighbours_Å": {"V–O": 1.66, "Gd–O": 2.31, "Cs–O": 2.92}, "neighbours": {"Cs1": "12 O (6 at 3.43 and 6 at 3.60 Å)", "Cs2": "7 O (1 at 2.92 and 6 at 3.12 Å) [3 more O at 3.61 Å]", "Gd": "6 O at 2.31 Å [GdO₆ octahedron]", "V": "4 O (1 at 1.66 and 3 at 1.74 Å) [VO₄ tetrahedron]", "O1": "1 V at 1.66 Å and 4 Cs (1 at 2.92 and 3 at 3.60 Å)", "O2": "1 V at 1.74 Å, 1 Gd at 2.31 Å and 3 Cs (2 at 3.12 and 1 at 3.43 Å)"}, "shortest_distances_of_other_pairs_Å": {"Cs–V": 3.54}, "lowest_mixture_of_other_formulas": [{"formula": "Cs4V2O7", "space_group": "C2/m", "share_of_atoms": 0.696, "formation_energy_eV_per_atom": -2.471, "structure_is_by_analogy": true}, {"formula": "GdVO4", "space_group": "I4_1/amd", "share_of_atoms": 0.214, "formation_energy_eV_per_atom": -3.251, "structure_is_from": "the Materials Project"}, {"formula": "Gd2O3", "space_group": "Ia-3", "share_of_atoms": 0.089, "formation_energy_eV_per_atom": -3.722, "structure_is_from": "the Materials Project"}], "energy_above_that_mixture_meV_per_atom": -22}, "structure": {"cell": {"a": 6.135, "c": 8.337}, "sites": [["Cs", "1a", 0, 0, 0], ["Cs", "2d", "1/3", "2/3", 0.2731], ["Gd", "1b", 0, 0, 0.5], ["V", "2d", "1/3", "2/3", 0.7242], ["O", "2d", "1/3", "2/3", 0.9229], ["O", "6i", 0.1784, 0.8216, 0.6578]], "relaxed_in": "r²SCAN", "before_relaxation": {"source": "a guess, made by putting other elements into another crystal's structure, and relaxing or resizing it with learned potentials", "space_group": "P-3m1", "cell": {"a": 6.129, "c": 8.422}, "sites": [["Cs", "1a", 0, 0, 0], ["Cs", "2d", "1/3", "2/3", 0.2691], ["Gd", "1b", 0, 0, 0.5], ["V", "2d", "1/3", "2/3", 0.7228], ["O", "2d", "1/3", "2/3", 0.9215], ["O", "6i", 0.178, 0.822, 0.6566]]}}, "notes_on_the_results": {"notes": ["Another state ties with parallel spins, which are shown by convention.", "The lowest orders that were compared lie within 1 meV per magnetic atom of each other, so in this method the crystal would order only below about 10 K, if at all, unless other pairs of spins couple more strongly.", "Through its 6 O, Gd shares corners with 6 V. Through its 4 O, V shares corners with 3 Gd. That count leaves out Cs.", "The relaxed crystal is itself among the listed phases, one built by analogy with a form of Rb₃YV₂O₈.", "The magnetic order is undecided, since the lowest states are too close to rank with confidence.", "The gap depends on the order: in r²SCAN and on the same k-points, another state, with opposed spins and no net moment, has a gap that is 0.10 eV wider.", "The band gap is indirect, from K to Γ. Both edges of the gap belong to the majority spin. The least direct gap within one spin lies at a point near k = (0, 0, 0.17). Here k is in the reciprocal axes of the conventional cell."]}, "run_times": {"relaxation_and_ground_state": ["The learned potential PET-OMat, first guess at the structure, which DFT may not use (14 atoms): 11 s on 4 vCPUs (AMD EPYC).", "r²SCAN single point, 5 runs (spin-polarised): from 15 s (14 atoms, 36 k-points) to 37 s (14 atoms, 144 k-points) on 4 vCPUs (Intel Xeon), summing to 2.0 min.", "r²SCAN single point, 3 runs (28 atoms, spin-polarised): from 9 s (32 k-points, light settings) to 57 s (72 k-points) on 16 vCPUs, summing to 79 s.", "r²SCAN relaxation (14 atoms, 36 k-points, spin-polarised, 6 steps): 14 s on 16 vCPUs (Intel Xeon).", "r²SCAN single point with band energies, 2 runs (14 atoms, 144 k-points, spin-polarised): 9 s (bands at 14 k-points) and 14 s (bands at 48 k-points) on 16 vCPUs (AMD EPYC).", "Together these used 40 vCPU-minutes."]}}